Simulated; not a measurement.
{"formula": "Rb8I4Br3Cl", "space_group": "R-3m", "property": "Bader charges", "method": {"name": "r²SCAN+rVV10, with Bader's analysis of the density", "program": "our DFT code", "known_error": "In our tests on over 100 crystals, our DFT code's and VASP's mean charges of an element differed by 0.01 e in the median, and by about 0.3 e at most, in perchlorates, where our DFT code's match a calculation with all the electrons."}, "notes": ["A Bader charge is not an oxidation state: in a salt it's usually smaller, and in an alloy it also counts how the atoms share the space.", "Our own script averages the atoms' charges, and gives any maximum of the density on a bond between two like atoms of a non-metal or metalloid to those atoms.", "The values leave out spin–orbit coupling.", "The remaining notes are on the crystal's structure and ground state.", "The gap of a halide in r²SCAN+rVV10 is typically 25 to 35% too narrow, by our tests.", "With spin–orbit coupling a gap in r²SCAN+rVV10 is usually too narrow, so it needn't be nearer the real one than the gap without."], "structure": {"cell": {"a": 9.938, "c": 24.418}, "sites": [["Rb", "6c", 0, 0, 0.2439], ["Rb", "18h", 0.1639, 0.8361, 0.5761], ["I", "3a", 0, 0, 0], ["I", "9e", 0.5, 0, 0], ["Br", "9d", 0.5, 0, 0.5], ["Cl", "3b", 0, 0, 0.5]], "relaxed_in": "r²SCAN+rVV10", "starting_structure": "a calculated one from the Alexandria database"}, "values": {"mean_charges_e": {"Rb": 0.83, "I": -0.81, "Br": -0.84, "Cl": -0.87}, "mean_basin_volumes_Å3": {"Rb": 30.1, "I": 62.5, "Br": 49.5, "Cl": 43.2}}, "ground_state": {"method": "r²SCAN+rVV10", "program": "our DFT code", "energy_above_hull_meV_per_atom": 10, "magnetic_order": "none"}, "run_times": {"this_property": ["Our DFT code, r²SCAN+rVV10 single point with Bader charges (16 atoms, 4×4×4 k-mesh): 70 s on 4 vCPUs (Intel Xeon)."]}}